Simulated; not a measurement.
{"compound": "Cr(C15H22)(CO)3", "formula": "C18H22CrO3", "g_per_mol": 338.4, "ligands_with_charges_guessed_from_their_bond_lengths": {"C15H22": "Cc1ccc2c(c1)C(C)(C)CCCC2C, bound by 6 C", "CO": "[C-]#[O+], bound by 1 C"}, "crystal": "The start is a measured structure (at 293 K, Bahija Abouhamza et al., 1999, Acta Crystallographica Section C 55 361; COD 2008277). As it's used here, it's in P2_12_12_1 and is made of molecules, with 4 C18H22CrO3 in a primitive cell.", "method": "Plane-wave PAW DFT in VASP 6.6.1, at 520 eV, without spin–orbit coupling. rev-vdW-DF2 relaxed the crystal, with its cell and in its starting symmetry unless a mode at Γ proved clearly unstable, and the free molecule. r²SCAN-D4, r²SCAN+rVV10 and, in all but the dearest crystals, PBE0-D4 are single points on those structures. The compound is taken to stay this crystal and to evaporate whole: melting, other crystal forms, the loss of a ligand and decomposition weren't calculated, so a value doesn't show that it can be sublimed. Each molecule is in a cube that keeps it over 9 Å from its images, with a dipole correction. The crystal's k-mesh is 2×2×1 for its energies, in a primitive cell of 9.2×10.1×17.5 Å, and repeats over at least 10.5 Å for its relaxation. PBE0's exact exchange is cut off at 7 Å in both phases. No larger or smaller molecule was tried in the vapour. Its vibrations weren't calculated, so it has no vapour pressure, and the crystal's stability is untested.", "known_errors": ["In a check against measurements, rev-vdW-DF2 met our marks for enthalpies and temperatures, but missed our mark for changes between like compounds. They're mostly halides, carbonyls, cyclopentadienyls and β-diketonates, with no amide or alkoxide. Some vibrations, single points and gases' shapes were redone after its first scores.", "On 69 measured crystals the enthalpy's mean error was 13% in rev-vdW-DF2, 13% in r²SCAN-D4, 19% in r²SCAN+rVV10 and 11% in PBE0-D4, with biases of +8%, +3%, +17% and +3%. Part of that is the measurements', as two of one compound differ by 13% on average, in the 39 that have several. In rev-vdW-DF2 the change between 92 like pairs was off by 14 kJ/mol (81% of its mean size), with the right sign in 40 of the 53 changes of 10 kJ/mol or more.", "On 29, the kelvins at which a measured pressure is reached were off by 8%, 12%, 8% and 12%, in that order of methods, and the pressures by a mean 1.0, 1.6, 1.0 and 1.7 powers of ten. For the 16 metal-organics, hypothetical packings included, log10 of the calculated pressure over the measured one averaged +1.2, +1.9, +0.1 and +2.4, and 9 M(acac)3's entropies of sublimation were 12 to 20% too high, which r²SCAN+rVV10's high enthalpies offset.", "Hypothetical packings were off by 24% in 25 enthalpies and 15% in 6 temperatures, in rev-vdW-DF2. The worst temperature, ZrBr4's, was off by -44%.", "A second DFT program, our DFT code, repeated 44 early crystals' static energies on the same structures. It differed by a mean 1.5% in r²SCAN+rVV10, but was always lower in rev-vdW-DF2: by 4 to 7% for compounds with carbon, and by up to 18% for halides.", "In small crystals, 680 eV (six tested) or finer grids (five) moved the static energies by 0.6% at most. Another 3 Å on the least vacuum and the mesh's least repeat (eleven) moved them by up to 0.3%, or 2% in SbI3. A larger cell for the vibrations moved six crystals' entropies by up to 1.6%, and their lowest optical modes by up to 7%, but in 39 whose first cell had forces of over 0.04 eV/Å it moved the entropy by up to 6%, and in 17 of those a low mode by 10 to 58%. ", "For a random 30 early molecules of over 35 atoms, a longer search of the gas's shapes, from another seed, gained at most 0.6 kJ/mol (0.3% of the static energy). "], "spin": {"net_unpaired_electrons": "0", "about": "No other spin of the crystal's own molecule was calculated."}, "sublimation": [{"change": "Cr(C15H22)(CO)3, crystal → Cr(C15H22)(CO)3, gas", "static_energy_kJ_per_mol": {"rev-vdW-DF2": 125.9, "r²SCAN-D4": 115.4, "r²SCAN+rVV10": 132.1, "PBE0-D4": 110.7, "range": "21.4 kJ/mol, 18% of their mean size"}, "enthalpy_at_298_K_kJ_per_mol_guessed_as_2RT_less": {"rev-vdW-DF2": 121.0, "r²SCAN-D4": 110.5, "r²SCAN+rVV10": 127.2, "PBE0-D4": 105.7, "range": "21.5 kJ/mol, 19% of their mean size"}}], "parts_of_the_first_static_energy_kJ_per_mol": {"parting_the_rigid_molecules_in_rev-vdW-DF2": 129.5, "their_relaxing_in_the_gas_in_rev-vdW-DF2": -3.6, "the_D4_term_of_r²SCAN-D4": 69.9, "the_D4_term_of_PBE0-D4": 110.1}, "in_rev-vdW-DF2": {"mean_bonds_Å": {"measured": {"Cr–C": 2.093}, "relaxed_crystal": {"Cr–C": 2.094}, "gas": {"Cr–C": 2.087}}, "crystal": {"density_g_per_cm3": 1.393, "short_contacts_between_molecules_Å": {"O···H": 2.34, "C···H": 2.67, "H···H": 2.22}, "space_group": "P2_12_12_1", "hall_symbol": "P 2ac 2ab", "cell_Å_and_degrees": [9.167, 10.08, 17.46, 90.0, 90.0, 90.0], "fractional_sites": "Cr 0.6821 0.6203 0.4279; O 0.7163 0.9033 0.4782; O 0.3826 0.6831 0.3705; O 0.7970 0.6876 0.2724; C 0.7039 0.7917 0.4592; C 0.5010 0.6605 0.3934; C 0.7530 0.6645 0.3344; C 0.0253 0.4275 0.3290; C 0.3865 0.3004 0.4049; C 0.5194 0.3716 0.2896; C 0.5882 0.5850 0.6165; C 0.7402 0.1451 0.3195; C 0.8797 0.2167 0.3435; C 0.6050 0.1709 0.3686; C 0.8719 0.3695 0.3390; C 0.5409 0.3139 0.3708; C 0.8080 0.5508 0.5298; C 0.8722 0.4978 0.4636; C 0.5775 0.4574 0.4907; C 0.6579 0.5308 0.5452; C 0.7906 0.4241 0.4084; C 0.6388 0.4005 0.4226; H 0.0256 0.5368 0.3281; H 0.0716 0.3920 0.2746; H 0.0993 0.3941 0.3748; H 0.3204 0.2385 0.3662; H 0.3316 0.3972 0.4100; H 0.3876 0.2520 0.4615; H 0.4567 0.3002 0.2551; H 0.6211 0.3924 0.2587; H 0.4563 0.4644 0.2926; H 0.6064 0.5157 0.6646; H 0.4698 0.5972 0.6092; H 0.6361 0.6814 0.6323; H 0.7609 0.0370 0.3205; H 0.7163 0.1695 0.2591; H 0.9114 0.1879 0.4024; H 0.9693 0.1841 0.3057; H 0.5169 0.1055 0.3472; H 0.6265 0.1392 0.4282; H 0.8097 0.3954 0.2872; H 0.8737 0.6100 0.5690; H 0.9871 0.5185 0.4534; H 0.4608 0.4482 0.5007"}, "gas": {"Cr(C15H22)(CO)3": {"search": "The learned potential OrbMol-v2 relaxed 32 shaken starts, with any groups turned, and no other isomer tried. DFT relaxed the shape that it has in the crystal's start, and the potential's lowest. They ended within 0.3 kJ/mol. One ring was then turned halfway to its next atom and it was relaxed again, which gained under 0.3 kJ/mol, if anything.", "ligand_atoms_at_bonding_distance": "Cr has 9 C", "dipole_D": 6.78, "structure_Å": "Cr 0.090 0.913 0.733; O 0.480 2.849 2.992; O -0.090 3.255 -1.131; O 3.057 0.834 0.300; C 0.340 2.091 2.109; C -0.006 2.345 -0.394; C 1.898 0.881 0.480; C 2.164 -2.614 1.072; C -1.670 -0.044 -2.988; C 0.770 -0.255 -2.782; C -3.174 1.291 1.616; C 0.372 -3.283 -2.274; C 0.704 -3.477 -0.796; C -0.762 -2.305 -2.582; C 1.265 -2.217 -0.103; C -0.563 -0.803 -2.229; C -1.196 -0.240 2.099; C -0.160 -1.083 1.655; C -1.756 0.214 -0.201; C -2.040 0.414 1.170; C 0.128 -1.271 0.270; C -0.705 -0.618 -0.702; H 2.561 -1.740 1.608; H 3.022 -3.184 0.686; H 1.639 -3.264 1.791; H -1.530 -0.208 -4.067; H -1.622 1.041 -2.816; H -2.677 -0.406 -2.725; H 0.840 -0.484 -3.858; H 1.663 -0.665 -2.298; H 0.804 0.838 -2.661; H -4.088 0.692 1.769; H -3.399 2.063 0.866; H -2.939 1.792 2.566; H 0.094 -4.262 -2.703; H 1.287 -2.970 -2.808; H -0.187 -3.832 -0.245; H 1.460 -4.276 -0.711; H -0.959 -2.353 -3.667; H -1.689 -2.651 -2.086; H 1.915 -1.701 -0.827; H -1.334 -0.075 3.170; H 0.483 -1.545 2.400; H -2.370 0.767 -0.909"}}}, "run_times": ["r²SCAN single point on a molecule, to choose its spin, in VASP (44 atoms): 79 s on 16 vCPUs (Intel Xeon).", "rev-vdW-DF2 relaxation of a crystal and its cell in VASP (176 atoms): 4,360 s on 16 vCPUs (Intel Xeon).", "single points on a crystal, up to r²SCAN+rVV10, in VASP (176 atoms): 1,042 s on 16 vCPUs (Intel Xeon).", "single points on a crystal, up to PBE0, in VASP (176 atoms): 3,496 s on 32 vCPUs (AMD EPYC).", "rev-vdW-DF2 single point on a molecule in its crystal's shape, in VASP (44 atoms): 190 s on 16 vCPUs (Intel Xeon).", "a search of a molecule's shapes, with the learned potential OrbMol-v2 (44 atoms): 139 s on 8 vCPUs (Intel Xeon).", "rev-vdW-DF2 relaxation of a molecule in VASP, 3 runs (44 atoms): 3,075 to 3,552 s each on 16 vCPUs (Intel Xeon).", "single points on a molecule, up to r²SCAN+rVV10, in VASP (44 atoms): 681 s on 16 vCPUs (AMD EPYC).", "single points on a molecule, up to PBE0, in VASP (44 atoms): 400 s on 16 vCPUs (Intel Xeon)."]}